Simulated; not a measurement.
{"formula": "Tl2O", "space_group": "R-3m", "property": "relaxed structure and formation energy", "method": {"name": "r²SCAN+rVV10", "program": "our DFT code", "known_error": "On layered crystals in our tests, it missed measured formation enthalpies by 0.08 eV per atom and volumes by 1.9% on average. Its competing phases and elements may have used one too. Put on one zero, their energies agreed within 0.13 meV per atom in nine of ten, but about one magnetic run in fifty ended in another state."}, "notes": ["A learned potential took the relaxation's first steps, and DFT finished it. No distortion of lower symmetry was looked for, except any that an order of spins or orbitals brings, so the crystal may be unstable against one.", "The values with spin–orbit coupling rest on a further run, with no atom moved. All the others leave it out. In our tests on six compounds, our DFT code and VASP differed by 0.01 eV per atom on average in the coupling's effect on the formation energy.", "The hull is built from a list of measured and predicted phases of these elements, in the same method. Most of those were relaxed by a learned potential and then loosely by DFT, which in a few left the potential's cell as it was.", "Without spin–orbit coupling, which lowers free atoms of Tl, Pb, Bi and Po, the cohesive energy is too high.", "A label such as Tl1 counts that element's sites, in the structure's order.", "The formation energy is relative to hcp Tl and O₂ molecules.", "With spin–orbit coupling a gap in r²SCAN+rVV10 is usually too narrow, so it needn't be nearer the real one than the gap without."], "caution": "Some of these results are doubtful; see the notes after them.", "structure": {"cell": {"a": 3.502, "c": 38.315}, "sites": [["Tl", "6c", 0, 0, 0.1225], ["Tl", "6c", 0, 0, 0.2897], ["O", "6c", 0, 0, 0.4165]], "relaxed_in": "r²SCAN+rVV10", "before_relaxation": {"source": "a measured one from the Crystallography Open Database", "space_group": "R-3m", "cell": {"a": 3.516, "c": 37.84}, "sites": [["Tl", "6c", 0, 0, 0.123], ["Tl", "6c", 0, 0, 0.29], ["O", "6c", 0, 0, 0.417]]}}, "values": {"formation_energy_eV_per_atom": -0.68, "energy_above_hull_meV_per_atom": 0, "cohesive_energy_eV_per_atom": 3.2, "band_gap_eV": 0.79, "gap_is_direct": false, "least_direct_gap_eV": 0.92, "density_g_per_cm3": 10.4, "volume_Å3_per_atom": 22.61, "magnetic_order": "none", "formation_energy_with_spin_orbit_eV_per_atom": -0.602, "band_gap_with_spin_orbit_eV": 0.68, "least_direct_gap_with_spin_orbit_eV": 0.81, "dimensions_of_bonding": 2, "is_polar": false, "nearest_neighbours_Å": {"Tl–O": 2.52}, "neighbours": {"Tl1": "3 O at 2.52 Å [TlO₃ trigonal pyramid]", "Tl2": "3 O at 2.53 Å [TlO₃ trigonal pyramid]", "O": "6 Tl (3 at 2.52 and 3 at 2.53 Å) [OTl₆ octahedron]"}, "shortest_distances_of_other_pairs_Å": {"Tl–Tl": 3.5}, "lowest_mixture_of_other_formulas": [{"formula": "Tl4O3", "space_group": "P2_1/m", "share_of_atoms": 0.583, "formation_energy_eV_per_atom": -0.764, "structure_is_from": "the Materials Project"}, {"formula": "Tl4O", "space_group": "C2/m", "share_of_atoms": 0.417, "formation_energy_eV_per_atom": -0.362, "structure_is_from": "Alexandria"}], "energy_above_that_mixture_meV_per_atom": -84}, "measured": ["Measured at an unlisted temperature: a = 3.516 Å and c = 37.840 Å (Sabrowsky, Zeitschrift für anorganische und allgemeine Chemie 381, 266, 1971; COD 1528007). The relaxed volume is 0.5% larger. In the measured cell, the relaxed fractional coordinates put every atom within 0.02 Å of its measured place.", "The measured enthalpy of formation is −0.617 eV per atom, taken here to be of the form with space group R-3m (quoted by Yoshitake, Materials, 2025).", "Another published value of the enthalpy of formation is −0.578 eV per atom, at room temperature, taken here to be of the form with space group R-3m (quoted by Friedrich et al., arXiv:1811.08952, 2018).", "The measured melting point is 852 ± 10 K (Holstein, The Journal of Physical Chemistry, 1993).", "A measured enthalpy of formation is usually for about 298 K, and from the elements in their standard states. It includes zero-point motion and the heat that the compound and its elements take up from 0 K, which a calculated formation energy leaves out.", "Measured: cohesive energy 2.69 eV per atom (heats of formation).", "Measured: density 10.36 g/cm³ (rhombohedral).", "Measured: formation enthalpy -178.7 kJ/mol, or -0.6174 eV/atom (298 K).", "Measured: formation enthalpy -42.24 kcal/mol.", "Measured: formation enthalpy -41.9 kcal/mol, or -0.606 eV/atom (298 K).", "Measured: volume 22.51 Å³/atom (diffraction)."], "notes_on_the_results": {"notes": ["Through its 3 O, each Tl shares edges with 3 Tl, and corners with 9 Tl (Tl–O–Tl 88 to 180°).", "The strongest bonds, judged by their lengths, form layers, and the shortest contact between those is Tl–Tl at 3.91 Å.", "No other structure of this formula was found to lie lower.", "The relaxed crystal is itself among the listed phases, one from the Materials Project, and the Materials Project or the COD lists a sample in its space group.", "No moments survive from a start with parallel spins.", "The band gap is indirect, from a point near k = (0, 0.44, 1) to the zone-boundary point k = (0.5, 0, 0.5). At their nearest, the two edges' k-points lie 0.28 Å⁻¹ apart. The least direct gap lies at a point near k = (0, 0.45, 0.54). Here k is in the reciprocal axes of the conventional cell.", "At its size, the gap in r²SCAN+rVV10 is typically 20 to 40% too narrow, by our tests, and can be under half the real one."]}, "run_times": {"relaxation_and_ground_state": ["Our DFT code, r²SCAN+rVV10 single point, 2 runs (6 atoms): 6 s (98 k-points) and 7 s (100 k-points, spin-polarised) on 4 vCPUs (AMD EPYC).", "Our DFT code, r²SCAN+rVV10 relaxation (6 atoms, 128 k-points, 8 steps): 24 s on 4 vCPUs (AMD EPYC).", "Our DFT code, r²SCAN+rVV10 relaxation (6 atoms, 289 k-points, 4 steps): 10 s on 16 vCPUs (Intel Xeon).", "Our DFT code, r²SCAN+rVV10 single point with band energies, 4 runs (6 atoms, 196 k-points): from 8 s (bands at 26 k-points) to 12 s (bands at 112 k-points) on 4 vCPUs (AMD EPYC), summing to 39 s.", "Our DFT code, r²SCAN+rVV10+SOC single point with band energies (6 atoms, 98 k-points, bands at 10 k-points): 10 s on 4 vCPUs (AMD EPYC).", "Our DFT code, r²SCAN+rVV10+SOC single point with band energies (6 atoms, 98 k-points, with a search for the band edges over many further k-points): 17 s on 16 vCPUs (Intel Xeon).", "Together these used 13 vCPU-minutes."]}}